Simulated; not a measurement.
{"material": "amorphous LaAlO₃", "defect": "Al in place of La", "method": "These results are calculated by density functional theory, in the hybrid HSE06 unless a key names another functional. The film is modelled by 6 periodic cells, with no surface, which were chosen from 8 for a low energy and a wide gap. First the learned potential PET-MAD-S 1.6 quenched them from the melt at about 60 K/ps, with springs to keep hot anions from pairing. r²SCAN then aged each by keeping whichever of over 100 local disturbances lowered it, and r²SCAN+rVV10 relaxed it to zero stress. Plain r²SCAN then relaxed its atoms once more. Each site is a random La atom of a cell. The film only relaxes about the defect, and isn't melted or annealed with it, so an impurity that was there during growth may be bonded otherwise. Our plane-wave PAW DFT code relaxed each charge at fixed volume and spin, first in r²SCAN (500 eV) from distorted starts and from the neighbouring charges' structures, and then in HSE06 (450 eV) from the best of those, at the k-point (¼, ¼, ¼), with Γ too for the band edges. Spin–orbit coupling and zero-point motion are left out. Charged cells have Kumagai and Oba's correction, and vertical levels that of Gake et al., both in our own code, with the film's dielectric constants from perturbation theory in r²SCAN, at Γ in one to three of its cells.", "known_error": "In our tests, mostly on vacancies, H and main-group guests in oxides and nitrides, a site's thermodynamic level in HSE06 moved by 0.05 eV in VASP at the same structures (root mean square), by 0.2 in a cell four times as large, and by 0.2 with 60% more starts, which moved a mean of six sites by 0.1. Most hardly moved, and a few by 1 eV or more. Those starts moved HSE06's vertical levels by 0.4 eV, and formation energies in both HSE06 and r²SCAN by 0.2, apart from two sites in Si₃N₄. Where we compared them, HSE06's gaps of such cells lay from about 1.5 eV under measured ones (SiO₂ and AlN) to about 1 over (Nb₂O₅), so whether a level near an edge is in a real film's gap isn't settled.", "check_against_measurements": "In HSE06, eleven vertical levels in amorphous oxides were 0.9 eV from measured absorption, photoemission and detrapping energies (root mean square), which misses our bar of 0.6, though an absorption also has the attraction that these leave out. The error in a change was 1.2 eV, against 2.1 for predicting none. HSE06's thermodynamic levels in two silicate glasses failed against redox potentials in melts: under 80% of pairs were in order, and changes were worse than predicting none. A melt compensates each charge and these cells don't, and the errors follow the defect's charge, by about 1 eV for each unit.", "definitions": "A level is the Fermi level at which two relaxed charges are equal in energy, whatever barrier lies between them. A vertical level keeps the atoms of its first charge, and has no attraction between electron and hole. Each method's edges are its own highest filled and lowest empty levels of the same cell with nothing added. They can be tail states, and they and the film's own traps can lie on the miscoordinated atoms that a fast quench leaves. U is the level at which a charge gains an electron less that at which it loses one. It is given only at sites where every carrier is on or beside the defect, and the spin on the Al changes in both steps with no bond between anions made or broken, so its mean needn't be the difference of the mean levels. A carrier counts as spread if under about half of it lies in a sphere of 15 atoms' volume. So small a cell can't hold a shallow, hydrogen-like state. A state with no unpaired electron is spin-restricted. Each method has its own state of each charge, which is the lowest that it found, except that one with a spread carrier has to be 0.7 eV lower to count, and one with a carrier trapped elsewhere 0.5 eV. Charges that weren't tried can be lower, as the film itself can trap further carriers. A bond is any contact within 0.45 Å of the covalent radii's sum that no third atom bridges at over 80°. Formation energies have the Fermi level at the method's own valence edge, and exchange atoms with fcc Al and double hcp La. They leave out what the glass itself gained, where undoing the defect shows a gain. If the Al held all the change, its formal valence would be the charge plus 3.", "charges_tried": ["+1", "0", "−1"], "sites": 6, "levels": [{"charges": "+1/0", "above_valence_edge_in_hse06_ev": {"mean": 0.93, "standard_deviation": 0.18, "sites": 6}, "below_conduction_edge_in_hse06_ev": {"mean": 4.34, "standard_deviation": 0.2, "sites": 6}, "above_valence_edge_by_site_in_hse06_ev": [0.93, 1.13, 1.04, 0.69, 1.05, 0.75], "above_valence_edge_where_all_carriers_are_on_or_beside_the_defect_in_hse06_ev": {"mean": 0.69, "sites": 1}, "above_valence_edge_in_r2scan_ev": {"mean": 0.22, "standard_deviation": 0.15, "sites": 6}, "notes_on_hse06": ["At 5 of the 6 sites a carrier lies mainly on the film's atoms beyond the defect's first neighbours at charge +1, in a trap that the film has anyway or that the defect made.", "At 1 of the 6 sites the spin changes on the atoms beside the Al, and hardly on the Al itself."]}, {"charges": "0/−1", "above_valence_edge_in_hse06_ev": {"mean": 4.89, "standard_deviation": 0.35, "sites": 6}, "below_conduction_edge_in_hse06_ev": {"mean": 0.38, "standard_deviation": 0.33, "sites": 6}, "above_valence_edge_by_site_in_hse06_ev": [4.7, 5.03, 5.38, 4.79, 5.08, 4.37], "above_valence_edge_where_all_carriers_are_on_or_beside_the_defect_in_hse06_ev": {"mean": 5.16, "standard_deviation": 0.19, "sites": 3}, "above_valence_edge_in_r2scan_ev": {"mean": 4.07, "standard_deviation": 0.37, "sites": 6}, "notes_on_hse06": ["At 3 of the 6 sites a carrier lies mainly on the film's atoms beyond the defect's first neighbours at charge −1, in a trap that the film has anyway or that the defect made.", "At 1 of the 6 sites it lies above the conduction edge, so charge −1 is at best metastable."]}], "vertical_levels": [{"from_charge": "+1", "to_charge": "0", "above_valence_edge_in_hse06_ev": {"mean": 2.9, "sites": 1}, "below_conduction_edge_in_hse06_ev": {"mean": 2.47, "sites": 1}, "above_valence_edge_by_site_in_hse06_ev": [null, null, null, 2.9, null, null], "notes_on_hse06": ["At 5 of the 6 sites there is no value, as a carrier lay away from the defect, the orbital nearest the gap wasn't the defect's, the changed state wasn't found on it, or a calculation failed. The mean leaves such sites out."]}, {"from_charge": "−1", "to_charge": "0", "above_valence_edge_in_hse06_ev": {"mean": 2.8, "standard_deviation": 0.26, "sites": 3}, "below_conduction_edge_in_hse06_ev": {"mean": 2.47, "standard_deviation": 0.19, "sites": 3}, "above_valence_edge_by_site_in_hse06_ev": [null, 2.86, 3.01, null, 2.51, null], "notes_on_hse06": ["At 3 of the 6 sites there is no value, as a carrier lay away from the defect, the orbital nearest the gap wasn't the defect's, the changed state wasn't found on it, or a calculation failed. The mean leaves such sites out."]}], "states_in_hse06": [{"charge": "+1", "sites_by_where_its_carriers_lie": {"some trapped elsewhere in the film": 5, "on or beside the defect": 1}, "sites_where_it_is_the_lowest_of_the_charges_tried_somewhere_in_the_gap": 6, "sites_by_unpaired_electrons": {"1": 6}, "sites_by_element_with_most_spin": {"O": 6}, "the_guests_spin_and_bonds_are_of": "the 1 of these sites with no carrier elsewhere", "spin_on_the_added_Al_where_the_state_has_unpaired_electrons": {"mean": -0.01, "sites": 1}, "bonds_of_the_added_Al": {"O": {"mean_number": 4.0, "mean_length_angstrom": 1.78}}, "formation_energy_in_r2scan_ev": {"mean": 2.17, "standard_deviation": 0.3, "sites": 6}}, {"charge": "0", "sites_where_it_is_the_lowest_of_the_charges_tried_somewhere_in_the_gap": 6, "sites_by_unpaired_electrons": {"0": 6}, "bonds_of_the_added_Al": {"O": {"mean_number": 4.0, "mean_length_angstrom": 1.8}}, "formation_energy_in_r2scan_ev": {"mean": 2.39, "standard_deviation": 0.38, "sites": 6}}, {"charge": "−1", "sites_by_where_its_carriers_lie": {"some trapped elsewhere in the film": 3, "on or beside the defect": 3}, "sites_where_it_is_the_lowest_of_the_charges_tried_somewhere_in_the_gap": 5, "sites_by_unpaired_electrons": {"1": 6}, "sites_by_element_with_most_spin": {"Al": 4, "La": 2}, "the_guests_spin_and_bonds_are_of": "the 3 of these sites with no carrier elsewhere", "spin_on_the_added_Al_where_the_state_has_unpaired_electrons": {"mean": 0.54, "standard_deviation": 0.04, "sites": 3}, "bonds_of_the_added_Al": {"O": {"mean_number": 3.0, "mean_length_angstrom": 1.8}}, "formation_energy_in_r2scan_ev": {"mean": 6.46, "standard_deviation": 0.61, "sites": 6}}], "film": {"cells": 6, "atoms_in_a_cell": {"Al": 21, "La": 21, "O": 63}, "atoms_of_all_its_cells_by_number_of_bonds_in_r2scan": {"Al": {"4": 109, "5": 17}, "La": {"5": 3, "6": 33, "7": 62, "8": 23, "9": 5}, "O": {"3": 127, "4": 239, "5": 12}}, "density_in_r2scan_rvv10_g_per_cm3": 4.96, "static_dielectric_constant_in_r2scan": 16.1, "electronic_dielectric_constant_in_r2scan": 3.51, "gap_in_hse06_ev": 5.27, "gap_in_r2scan_ev": 4.18, "cells_found_to_trap_one_hole_stably_with_nothing_added_in_hse06": "6 of 6", "level_of_that_hole_above_valence_edge_in_hse06_ev": {"mean": 0.91, "standard_deviation": 0.12, "sites": 6}, "cells_found_to_trap_one_electron_stably_with_nothing_added_in_hse06": "6 of 6", "level_of_that_electron_above_valence_edge_in_hse06_ev": {"mean": 4.81, "standard_deviation": 0.15, "sites": 6}}, "run_times": ["a batch of r²SCAN relaxations in our DFT code, 122 runs (105 atoms): 17 to 857 s each on 16 vCPUs (AMD EPYC, Intel Xeon).", "a batch of r²SCAN single points in our DFT code, 6 runs (105 atoms): 11 to 14 s each on 16 vCPUs (AMD EPYC).", "a batch of HSE06 relaxations in our DFT code, 34 runs (105 atoms): 106 to 2,187 s each on 16 vCPUs (AMD EPYC).", "a batch of HSE06 single points in our DFT code, 10 runs (105 atoms): 31 to 124 s each on 16 vCPUs (AMD EPYC)."]}